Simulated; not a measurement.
{"formula": "AmHg2Cd", "space_group": "Fm-3m", "property": "orbital make-up of the electronic states", "method": {"name": "r²SCAN, with Löwdin's projections of the states", "program": "our DFT code", "known_error": "In our tests on 61 crystals, our DFT code and VASP agreed within 0.05 eV on a centre and 1 point on a share nine times in ten, but another choice of orbitals often changes a share by 10 to 60% of itself, and typically moves a centre by 0.1 eV, or by 0.3 for an early metal's d and 0.7 for a metal's p."}, "notes": ["Our DFT code projects the states on free atoms' orbitals, made orthogonal by Löwdin's method, and our own script averages over energy, so counts and shares are approximate.", "A shell's centre is the mean energy of the middle 80% of its filled states, over all its element's atoms, and its marks are the means around their 10% and 90% points. Its count includes its share of the bonds, so a formally empty shell has one too.", "In our tests against measurement (in arXiv:1505.05245 and arXiv:2007.11150), r²SCAN put the d states of Zn and Cd 1.6 to 3.2 eV too high.", "Energies are from the Fermi level, and states are counted down to −12 eV, or −17 for Am 6d, Hg 5d and Cd 4d. A shell may have gaps between its marks, so its centre is a mean and needn't be a level. Weight in a distant band can pull a mark far out, and the centre too.", "In reality the 5f states of Am are much changed by spin–orbit coupling and by correlation, which are left out, so their figures are only a rough guide.", "Densities of states are of both spins, and are converged to about 5%, except beside narrow peaks and in dips. Those at the Fermi level are averaged over about 0.1 eV, so beside a steep edge they take in its tail.", "The rest of the states lies in shells that aren't named, such as most elements' outer s, or in no orbital, as between the atoms. Most metals' empty p shells aren't projected on, so their neighbours' counts and shares take in part of that weight.", "The d shell of Am is wide enough to take in part of the neighbours' states, so its weight in the filled states and at the Fermi level can be too high.", "These states are calculated without spin–orbit coupling, which would split Hg 5d.", "The remaining notes are on the crystal's structure and ground state.", "Nearly all the compounds of Am from which the hull is built are copies of like elements' compounds, so a missing competing phase is likelier than usual.", "A partly filled 5f shell has several states in r²SCAN, and a calculation can end in one that is up to 0.1 eV per atom above the lowest, with another gap and another ranking of the magnetic orders. In our tests, r²SCAN's volumes for metals with moments on americium ran from 4 to 15% too large. In our tests against measurement, r²SCAN bound trivalent americium too weakly, by about 0.8 eV for each Am atom, and tetravalent by 0.4. So it can make americium divalent where it really isn't.", "The ground state's moments on americium are the spins alone, without the orbital moments that spin–orbit coupling brings. In trivalent americium, the usual kind, the orbital moment cancels the spin, so americium may really have no moment.", "DFT can miss strong correlation in the 5f bands of americium, so the real states at the Fermi level may be quite different.", "r²SCAN can give a metal moments that are too large, or that the real one lacks, and can choose the wrong order."], "caution": "The crystal's structure or ground state is in some doubt; see the notes after the results.", "structure": {"cell": {"a": 7.304}, "sites": [["Am", "4a", 0, 0, 0], ["Hg", "8c", 0.25, 0.25, 0.25], ["Cd", "4b", 0.5, 0.5, 0.5]], "relaxed_in": "r²SCAN", "starting_structure": "a guess, made by putting other elements into another crystal's structure, with its cell estimated from like compounds, by learned potentials and a fit to DFT's volumes"}, "values": {"filled_shells": {"Am 6d": {"electrons_per_atom": 3.0, "centre_eV": -2.65, "lower_mark_eV": -7.2, "upper_mark_eV": -0.2}, "Am 5f": {"electrons_per_atom": 6.8, "centre_eV": -0.63, "lower_mark_eV": -1.0, "upper_mark_eV": -0.4}, "Hg 5d": {"electrons_per_atom": 9.9, "centre_eV": -7.59, "lower_mark_eV": -8.0, "upper_mark_eV": -7.2}, "Cd 4d": {"electrons_per_atom": 10.0, "centre_eV": -9.11, "lower_mark_eV": -9.2, "upper_mark_eV": -8.5}}, "states_at_the_fermi_level_per_eV_per_atom": 0.5, "mean_states_per_eV_per_atom_in_ranges_from_the_fermi_level": {"−1.5 to 0 eV": 1.52, "−0.3 to 0 eV": 0.81, "0 to 0.3 eV": 0.37, "0 to 1.5 eV": 0.37}, "shares_at_the_fermi_level_percent": {"Am 6d": 42, "Am 5f": 22, "Hg 5d": 2, "the rest": 35}, "states_at_the_fermi_level_per_eV_per_atom_of_its_element": {"Am 6d": 0.84, "Am 5f": 0.44, "Hg 5d": 0.015, "Cd 4d": 0.006}}, "ground_state": {"method": "r²SCAN", "program": "our DFT code", "energy_above_hull_meV_per_atom": 0, "magnetic_order": "antiferromagnetic"}, "notes_on_the_results": {"notes": ["Within 1.5 eV of the Fermi level the density of states, per eV and atom and averaged over about 0.1 eV, is highest (5.30) at −0.60 eV. It stays above half of that from −0.78 to −0.48 eV. Within 1.5 eV of the Fermi level it is lowest (0.16) at +1.30 eV.", "The remaining notes are on the crystal's structure and ground state.", "One compound that might be among its lowest competing phases, Am₁₃Cd₅₈ (structure by analogy, space group P6_3/mmc, with 142 atoms in its primitive cell), went uncalculated, so the energy above the hull may be too low.", "In its magnetic order, a distortion strains the crystal by up to 1.8%, which is averaged out in the structure that is given.", "Spin–orbit coupling takes the ground state's density of states at the Fermi level from 0.50 to 0.62 per eV per atom."]}, "run_times": {"this_property": ["Our DFT code, r²SCAN single point with density of states (16 atoms, 6×6×6 k-mesh, 10×10×10 k-mesh for the density of states, spin-polarised): 7.5 min on 16 vCPUs (Intel Xeon)."]}}